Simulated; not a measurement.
{"formula": "Ba2CaMoO6", "space_group": "C2/m", "property": "relaxed structure and formation energy", "method": {"name": "r²SCAN", "program": "dft", "known_error": "On oxides and halides in our tests, it missed measured formation enthalpies by 0.07 eV per atom and volumes by 1% on average. Its competing phases and elements may have used any of our builds. Put on one zero, their energies agreed within 0.13 meV per atom in nine of ten, but about one magnetic run in fifty ended in another state."}, "notes": ["A learned potential took the relaxation's first steps, and DFT finished it. No distortion of lower symmetry was looked for, except any that an order of spins or orbitals brings, so the crystal may be unstable against one.", "The hull is built from a list of measured and predicted phases of these elements, in the same method. Most of those were relaxed by a learned potential and then loosely by DFT, which in a few left the potential's cell as it was.", "In our tests the cohesive energies of 22 transition metals missed by 0.4 eV per atom on average, and a compound carries its elements' errors in proportion.", "A label such as O1 counts that element's sites, in the structure's order.", "The formation energy is relative to bcc Ba, fcc Ca, bcc Mo and O₂ molecules.", "The gap in r²SCAN is typically 20 to 30% too narrow, by our tests."], "structure": {"cell": {"a": 10.265, "b": 5.922, "c": 5.954, "beta": 125.34}, "sites": [["Ba", "4i", 0.2498, 0, 0.7487], ["Ca", "2a", 0, 0, 0], ["Mo", "2d", 0, 0.5, 0.5], ["O", "4i", 0.2721, 0, 0.2339], ["O", "8j", 0.0198, 0.2709, 0.2926]], "relaxed_in": "r²SCAN", "before_relaxation": {"source": "a calculated one from the Alexandria database", "space_group": "C2/m", "cell": {"a": 10.398, "b": 5.998, "c": 6.036, "beta": 125.34}, "sites": [["Ba", "4i", 0.2496, 0, 0.748], ["Ca", "2a", 0, 0, 0], ["Mo", "2d", 0, 0.5, 0.5], ["O", "4i", 0.2715, 0, 0.2287], ["O", "8j", 0.0222, 0.2698, 0.2945]]}}, "values": {"formation_energy_eV_per_atom": -2.95, "energy_above_hull_meV_per_atom": 0, "cohesive_energy_eV_per_atom": 5.83, "band_gap_eV": 2.58, "gap_is_direct": false, "least_direct_gap_eV": 2.59, "density_g_per_cm3": 5.7, "volume_Å3_per_atom": 14.76, "magnetic_order": "none", "dimensions_of_bonding": 3, "is_polar": false, "nearest_neighbours_Å": {"Mo–O": 1.92, "Ca–O": 2.29, "Ba–O": 2.76}, "neighbours": {"Ba": "12 O at 2.76 to 3.20 Å [BaO₁₂ cuboctahedron]", "Ca": "6 O at 2.29 Å [CaO₆ octahedron]", "Mo": "6 O at 1.92 Å [MoO₆ octahedron]", "O1": "1 Mo at 1.92 Å, 1 Ca at 2.29 Å and 4 Ba (1 at 2.76, 2 at 2.98 and 1 at 3.20 Å)", "O2": "1 Mo at 1.92 Å, 1 Ca at 2.29 Å and 4 Ba at 2.85 to 3.10 Å"}, "shortest_distances_of_other_pairs_Å": {"Ba–Mo": 3.63, "Ba–Ca": 3.63}, "lowest_mixture_of_other_formulas": [{"formula": "Ba2MoO5", "space_group": "Pna2_1", "share_of_atoms": 0.8, "formation_energy_eV_per_atom": -2.823, "structure_is_by_analogy": true}, {"formula": "CaO", "space_group": "Fm-3m", "share_of_atoms": 0.2, "formation_energy_eV_per_atom": -3.219, "structure_is_from": "the Materials Project"}], "energy_above_that_mixture_meV_per_atom": -47}, "measured": ["Measured at an unlisted temperature, in space group Fm-3m: a = 8.380 Å (Day et al., Journal of Solid State Chemistry, 2011; COD 1563078). The relaxed volume is 0.3% larger. The relaxed crystal is less symmetric than the measured one: its cell's shape differs by strains of up to 0.4%, and its atoms are displaced by up to 0.23 Å.", "The measured highest Raman-active phonon that isn't an LO mode is 802 cm⁻¹, by Raman scattering, for the crystal whose published structure has space group Fm-3m (Liegeois-Duyckaerts and Tarte, Spectrochimica Acta Part A, 1974).", "Measured on Ba2CaMoO6 (Fm-3m): volume 14.71 Å³/atom (diffraction)."], "notes_on_the_results": {"notes": ["Through its 12 O, Ba shares faces with 6 Ba, 4 Ca and 4 Mo, and corners with 12 Ba. Through its 6 O, Ca shares faces with 8 Ba, and corners with 6 Mo. Through its 6 O, Mo shares faces with 8 Ba, and corners with 6 Ca.", "Another structure of this formula, a measured one (COD 1563078) in space group Fm-3m, lies 2 meV per atom above the crystal, which counts as a tie, and has nearly the same volume.", "No moments survive from a start with parallel spins.", "The band gap is indirect, from the zone-boundary point k = (0.5, 0.5, −0.5) to the zone-boundary point k = (1, 0, 0). The least direct gap lies at the zone-boundary point k = (1, 0, 0). Here k is in the reciprocal axes of the conventional cell."]}, "run_times": {"relaxation_and_ground_state": ["The learned potential PET-MAD, first guess at the structure, which DFT may not use (10 atoms): 15 s on 4 vCPUs (AMD EPYC).", "r²SCAN single point, 2 runs (10 atoms): 18 s (4×4×4 k-mesh, spin-polarised) and 26 s (280 k-points) on 4 vCPUs (Intel Xeon).", "r²SCAN relaxation (10 atoms, 4×4×4 k-mesh, 4 steps): 19 s on 4 vCPUs (Intel Xeon).", "r²SCAN single point with band energies, 3 runs (10 atoms, 4×4×4 k-mesh): from 18 s (bands at 26 k-points) to 37 s (bands at 135 k-points) on 4 vCPUs (Intel Xeon), summing to 77 s.", "Together these used 10 vCPU-minutes."]}}